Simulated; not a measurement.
{"formula": "Sr2AgIrO6", "space_group": "P-1", "property": "altermagnetism and spin splitting", "method": {"name": "r²SCAN", "program": "dft", "known_error": "Its classing of a given order agreed with a second analysis for all 137 antiferromagnets in our tests, so it is as sure as the calculated order and structure."}, "notes": ["These values belong to the calculated collinear order, which may well not be the real one, and another order would have others.", "The values leave out spin–orbit coupling.", "The remaining notes are on the crystal's structure and ground state.", "The magnetic orders were compared without spin–orbit coupling, which is strong on Ir, and can change which is lowest.", "r²SCAN can choose the wrong magnetic order, or give one to a crystal that really has none."], "caution": "The crystal's structure or ground state is in some doubt; see the notes after the results.", "values": {"is_altermagnet": false, "largest_spin_moment_within_a_sphere_μB": 1.0}, "structure": {"cell": {"a": 5.815, "b": 6.119, "c": 7.799, "alpha": 86.46, "beta": 87.59, "gamma": 82.81}, "sites": [["Ag", "2i", 0.2419, 0.2532, 0.2514], ["Sr", "2i", 0.2573, 0.7398, 0.4898], ["Sr", "2i", 0.2634, 0.7755, 0.0044], ["Ir", "2i", 0.2397, 0.2516, 0.7514], ["O", "2i", 0.0615, 0.5789, 0.2557], ["O", "2i", 0.0896, 0.0024, 0.6998], ["O", "2i", 0.1742, 0.187, 0.9926], ["O", "2i", 0.3077, 0.3206, 0.5107], ["O", "2i", 0.3982, 0.4931, 0.7992], ["O", "2i", 0.4655, 0.94, 0.2383]], "relaxed_in": "r²SCAN", "starting_structure": "a calculated one from the Alexandria database"}, "ground_state": {"method": "r²SCAN", "program": "dft", "energy_above_hull_meV_per_atom": 28, "magnetic_order": "antiferromagnetic", "kind_of_order_is_decided_in_this_method": false}, "notes_on_the_results": {"notes": ["In the calculated order, spins are parallel out to 5.52 Å, and opposed in all of the Ir–Ir pairs at 5.56 Å and in all at 5.67 Å. The real crystal's pattern can be another.", "It isn't an altermagnet, since a translation takes one spin's atoms to the other's, which makes the two spins' bands the same at every k-point. None of the orders that were searched is one.", "The remaining notes are on the crystal's structure and ground state.", "The crystal's relaxation began in space group R3 with 10 atoms in the primitive cell, and didn't keep that symmetry.", "The magnetic order is undecided, since the states that were compared may fill their orbitals differently.", "Against the structure on which the magnetic orders were first compared, the lowest one's relaxation strains the crystal by up to 9.5% and shifts atoms by up to 0.47 Å.", "Without a U, the gap in r²SCAN of a compound with moments on an open d shell can be several times too narrow."]}}